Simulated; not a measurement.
{"formula": "Rb4KCuSb2", "space_group": "R-3m", "property": "effective masses", "method": {"name": "r²SCAN+rVV10 without spin–orbit coupling or phonons, as the bare bands' conductivity masses, averaged over each edge's carriers at 300 K", "program": "The DFT code and BoltzTraP2 26.3.1", "known_error": "In our tests against HSE06 with spin–orbit coupling, r²SCAN's mean masses were 8% off for the electrons of 12 semiconductors and 13% off for the holes of nine, which were mostly too light."}, "notes": ["A carrier's mass is the harmonic mean over directions.", "The distance to the next band is the least at one k-point, among the states within 0.1 eV of the edge.", "Spin–orbit coupling on its heavy atoms can change the masses markedly.", "Coordinates of k are in the reciprocal axes of the conventional cell.", "The remaining notes are on the crystal's structure and ground state.", "Without spin–orbit coupling, a narrow gap in r²SCAN+rVV10 of a compound of Sb, Te, Hg or Tl can be too wide as well as too narrow."], "structure": {"cell": {"a": 6.116, "c": 28.431}, "sites": [["Rb", "6c", 0, 0, 0.1394], ["Rb", "6c", 0, 0, 0.284], ["K", "3a", 0, 0, 0], ["Cu", "3b", 0, 0, 0.5], ["Sb", "6c", 0, 0, 0.4129]], "relaxed_in": "r²SCAN+rVV10", "starting_structure": "a calculated one from the Open Quantum Materials Database"}, "values": {"electron_mass_mₑ": 0.22, "electron_masses_by_direction_mₑ": {"in the ab plane": 0.23, "along c": 0.21}, "electron_density_of_states_mass_mₑ": 0.22, "effective_density_of_conduction_states_at_300_K_per_cm3": 2.5e+18, "conduction_bottom_at": "Γ", "distance_to_the_next_conduction_band_eV": 1.24, "hole_mass_mₑ": 2.6, "hole_masses_by_direction_mₑ": {"in the ab plane": 1.9, "along c": 11}, "hole_density_of_states_mass_mₑ": 6.6, "effective_density_of_valence_states_at_300_K_per_cm3": 4.3e+20, "valence_top_at": "zone-boundary point k = (0.5, 0, 0.5)", "distance_to_the_next_valence_band_eV": 0.01}, "ground_state": {"method": "r²SCAN+rVV10", "program": "dft", "energy_above_hull_meV_per_atom": 25, "magnetic_order": "none"}, "run_times": {"this_property": ["r²SCAN+rVV10 single point with band energies, 2 runs (8 atoms, 32 k-points): 15 s (bands at 28 k-points) and 15 s (bands at 41 k-points) on 4 vCPUs (Intel Xeon).", "r²SCAN+rVV10 single point with band energies, 4 runs (8 atoms, 32 k-points): from 9 s (bands at 211 k-points) to 18 s (bands at 176 k-points) on 16 vCPUs (Intel Xeon), summing to 53 s.", "BoltzTraP2, band interpolation and Boltzmann transport (8 atoms, 3 bands, 420 irreducible k-points): 10 s on 4 vCPUs (Intel Xeon).", "Together these used 17 vCPU-minutes."]}}